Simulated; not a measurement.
{"formula": "Sr2Ir3Ga9", "space_group": "C2/c", "property": "relaxed structure and formation energy", "method": {"name": "r²SCAN", "program": "dft", "known_error": "On alloys and other crystals with few anions or none in our tests, it missed measured formation enthalpies by 0.05 eV per atom and volumes by 1.5% on average. Its competing phases and elements may have used any of our builds. Put on one zero, their energies agreed within 0.13 meV per atom in nine of ten, but about one magnetic run in fifty ended in another state."}, "notes": ["A learned potential took the relaxation's first steps, and DFT finished it. No distortion of lower symmetry was looked for, except any that an order of spins or orbitals brings, so the crystal may be unstable against one.", "The values with spin–orbit coupling rest on a further run, with no atom moved. All the others leave it out.", "The hull is built from a list of measured and predicted phases of these elements, in the same method. Most of those were relaxed by a learned potential and then loosely by DFT, which in a few left the potential's cell as it was.", "In our tests the cohesive energies of 22 transition metals missed by 0.4 eV per atom on average, and a compound carries its elements' errors in proportion.", "The states at the Fermi level are averaged over about 0.1 eV.", "A label such as Ir1 counts that element's sites, in the structure's order.", "The formation energy is relative to fcc Sr (ferromagnetic in r²SCAN, unlike the real metal; the moments lower that metal by about 8 meV per Sr atom), fcc Ir and α-Ga.", "Our list of phases has no other structure of this formula, so none was compared."], "structure": {"cell": {"a": 13.151, "b": 7.553, "c": 10.83, "beta": 114.01}, "sites": [["Sr", "8f", 0.1676, 0.0838, 0.2493], ["Ir", "4c", 0.25, 0.25, 0], ["Ir", "8f", 0.0854, 0.2439, 0.5003], ["Ga", "4e", 0, 0.3781, 0.25], ["Ga", "8f", 0.0604, 0.0895, 0.9302], ["Ga", "8f", 0.0999, 0.4184, 0.0573], ["Ga", "8f", 0.1012, 0.3157, 0.749], ["Ga", "8f", 0.2242, 0.4196, 0.433]], "relaxed_in": "r²SCAN", "before_relaxation": {"source": "a calculated one from the Alexandria database", "space_group": "C2/c", "cell": {"a": 13.32, "b": 7.629, "c": 10.889, "beta": 114.18}, "sites": [["Sr", "8f", 0.1681, 0.0833, 0.2488], ["Ir", "4c", 0.25, 0.25, 0], ["Ir", "8f", 0.0852, 0.2442, 0.5006], ["Ga", "4e", 0, 0.3756, 0.25], ["Ga", "8f", 0.0592, 0.0875, 0.9263], ["Ga", "8f", 0.1004, 0.417, 0.0565], ["Ga", "8f", 0.1017, 0.3163, 0.7488], ["Ga", "8f", 0.2243, 0.418, 0.4309]]}}, "values": {"formation_energy_eV_per_atom": -0.584, "energy_above_hull_meV_per_atom": 0, "cohesive_energy_eV_per_atom": 4.19, "band_gap_eV": 0.0, "states_at_fermi_level_per_eV_per_atom": 0.34, "unenhanced_sommerfeld_coefficient_mJ_per_K2_per_mol_of_atoms": 0.79, "density_g_per_cm3": 9.32, "volume_Å3_per_atom": 17.55, "magnetic_order": "none", "formation_energy_with_spin_orbit_eV_per_atom": -0.578, "band_gap_with_spin_orbit_eV": 0.0, "states_at_fermi_level_with_spin_orbit_per_eV_per_atom": 0.34, "dimensions_of_bonding": 3, "is_polar": false, "nearest_neighbours_Å": {"Ir–Ga": 2.58, "Ga–Ga": 2.67, "Sr–Ga": 3.12}, "neighbours": {"Sr": "11 Ga at 3.12 to 3.18 Å and 6 Ir at 3.49 to 3.54 Å", "Ir1": "8 Ga at 2.58 to 2.67 Å", "Ir2": "8 Ga at 2.59 to 2.68 Å and 4 Sr at 3.49 to 3.54 Å", "Ga1 and Ga4": "6 Ga at 2.67 to 2.90 Å, 2 Ir at 2.67 to 2.68 Å and 2 Sr at 3.13 to 3.14 Å", "Ga2 and Ga5": "3 Ir at 2.58 to 2.62 Å, 5 Ga at 2.78 to 2.93 Å and 3 Sr at 3.12 to 3.16 Å", "Ga3": "3 Ir (2 at 2.61 and 1 at 2.63 Å), 5 Ga at 2.70 to 2.90 Å and 2 Sr at 3.16 and 3.18 Å"}, "lowest_mixture_of_other_formulas": [{"formula": "IrGa2", "space_group": "Cmcm", "share_of_atoms": 0.5, "formation_energy_eV_per_atom": -0.499, "structure_is_from": "the Materials Project"}, {"formula": "SrGa2", "space_group": "P6/mmm", "share_of_atoms": 0.357, "formation_energy_eV_per_atom": -0.602, "structure_is_from": "the Materials Project"}, {"formula": "SrIr2Ga3", "space_group": "Cmcm", "share_of_atoms": 0.143, "formation_energy_eV_per_atom": -0.643, "structure_is_from": "OQMD"}], "energy_above_that_mixture_meV_per_atom": -28}, "notes_on_the_results": {"notes": ["The relaxed crystal is itself among the listed phases, one from Alexandria.", "No lower state came from starting with parallel or opposed spins."]}, "run_times": {"relaxation_and_ground_state": ["The learned potential PET-MAD, first guess at the structure, which DFT may not use (28 atoms): 14 s on 4 vCPUs (AMD EPYC).", "r²SCAN single point, 4 runs (28 atoms): from 23 s (18 k-points, spin-polarised) to 4.3 min (72 k-points, spin-polarised, light settings) on 4 vCPUs, summing to 8.4 min.", "r²SCAN single point, 3 runs (28 atoms): from 21 s to 59 s (both of those: 72 k-points, spin-polarised, light settings) on 16 vCPUs, summing to 2.1 min.", "r²SCAN single point, 3 runs (spin-polarised, light settings): from 3 s (28 atoms, 72 k-points) to 4 s (56 atoms, 36 k-points) on one H100 GPU, summing to 11 s.", "r²SCAN relaxation (28 atoms, 100 k-points, 5 steps): 37 s on 16 vCPUs (AMD EPYC).", "r²SCAN single point with band energies (28 atoms, 98 k-points, bands at 158 k-points): 4 s on one H100 GPU.", "r²SCAN single point with density of states (28 atoms, 48 k-points, 384-point k-mesh for the density of states): 2.0 min on 4 vCPUs (Intel Xeon 6975P-C).", "r²SCAN+SOC single point with density of states (28 atoms, 48 k-points, 384-point k-mesh for the density of states): 3.4 min on 16 vCPUs (AMD EPYC).", "Together these used 2.3 vCPU-hours and 15 s of an H100."]}}